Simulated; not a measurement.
{"formula": "Sr3GeO", "space_group": "Pnma", "property": "point defect", "of": {"defect": "N on Ge's site"}, "method": {"name": "HSE06 supercell at one k-point, with the atoms held where r²SCAN+rVV10 left them after a search in PBEsol, and corrected for its size", "program": "VASP 6.6.1, with our DFT code for the band gap and the permittivities, and pydefect 0.10.1 for the correction", "known_error": "Twenty donors' levels were 0.13 eV from measured ones on average, but the eight deeper than 0.1 eV were 0.3 off and the worst 1.2."}, "notes": ["Charges from +1 to −1 were calculated, in a supercell of 60 atoms whose images lie 10.1 Å apart. There, at one mean-value k-point, away from Γ, VASP relaxed eleven defect structures with PBEsol, and then, with r²SCAN+rVV10, the best at each charge that the defect held. A relaxation stops, often at its first step in the second functional, once it is predicted to gain under 4 meV more in the first or 8 meV in the second, and that gain is counted. One that runs out of steps may have up to 50 meV left. The size correction (after Kumagai and Oba) uses a static permittivity of 25 to 28 by axis.", "Only the nearest neighbours are listed, so longer bonds may be left out."], "caution": "Some of these results are doubtful; see the notes after them.", "values": {"host_band_gap_eV": 0.73, "stable_charges": [1, 0, -1], "transition_levels": [{"charges": "+1/0", "above_valence_band_eV": 0.4, "below_conduction_band_eV": 0.33}, {"charges": "0/-1", "above_valence_band_eV": 0.72, "below_conduction_band_eV": 0.01}]}, "structure": {"cell": {"a": 7.109, "b": 10.06, "c": 7.109}, "sites": [["Sr", "4c", 0.0073, 0.25, 0.0575], ["Sr", "8d", 0.2234, 0.0298, 0.7231], ["Ge", "4c", 0.4804, 0.25, -0.0045], ["O", "4a", 0, 0, 0]], "relaxed_in": "r²SCAN+rVV10", "starting_structure": "a measured one from the Crystallography Open Database"}, "ground_state": {"method": "r²SCAN+rVV10", "program": "our DFT code", "energy_above_hull_meV_per_atom": 0, "magnetic_order": "none"}, "notes_on_the_results": {"notes": ["VASP then ran HSE06 on three of the defect's structures and on the perfect cell, with the atoms held. Those are the states that were stable in r²SCAN or might become so, and the hybrid hasn't tested any other charge. The valence-band top is the perfect cell's highest level, moved by r²SCAN's step from its k-point to the true top, and the gap of 0.7 eV is HSE06's by our DFT code.", "As the Fermi level rises through the gap, the defect's charge goes from +1 to 0, then −1. (+1/0) lies 0.40 eV above the valence-band top and 0.33 eV below the conduction-band bottom. (0/−1) lies 0.72 eV above the valence-band top and 0.01 eV below the conduction-band bottom.", "Counting from the valence-band top, the study from r²SCAN+rVV10's energies, in the same gap, has (+1/0) at 0.36 eV.", "At a charge of +1, it has 4 Sr at 2.56 Å, where Ge had 9 Sr at 3.18 to 3.77 Å (of which 5 Sr are now 4.24 to 4.74 Å away), and lies 1.2 Å off the site. At a charge of 0, with one unpaired electron and 45% of the atoms' spin on one N, it has 4 Sr at 2.45 to 2.53 Å, where Ge had 9 Sr at 3.18 to 3.77 Å (of which 5 Sr are now 4.30 to 4.96 Å away), and lies 1.5 Å off the site. At a charge of −1, it has 5 Sr at 2.41 to 2.76 Å, where Ge had 9 Sr at 3.18 to 3.77 Å (of which 5 Sr are now 4.16 to 5.16 Å away), and lies 1.7 Å off the site, and one Sr atom has moved 0.8 Å towards the defect's site.", "The level (0/−1) lies so near the conduction-band bottom that the charge −1 may not be stable.", "The remaining notes are on the crystal's structure and ground state.", "At its size, the gap in r²SCAN+rVV10 is typically 20 to 40% too narrow, by our tests, and can be under half the real one."]}, "run_times": {"this_property": ["Our DFT code, r²SCAN single point, 2 runs (20 atoms): 15 s (24 k-points) and 24 s (72 k-points) on 4 vCPUs (AMD EPYC).", "Our DFT code, r²SCAN single point with band energies (20 atoms, 54 k-points, bands at 74 k-points): 22 s on 16 vCPUs (AMD EPYC).", "Our DFT code, r²SCAN single point with band energies, 2 runs (20 atoms): 18 s (32 k-points, bands at 4 k-points) and 21 s (54 k-points, bands at 5 k-points) on 4 vCPUs (AMD EPYC).", "Our DFT code, HSE06 single point (20 atoms, 32 k-points): 92 s on 32 vCPUs (AMD EPYC).", "Our DFT code, r²SCAN DFPT Γ-point phonons, permittivity and Born charges with their ground state (20 atoms, 72 k-points): 42 min on 16 vCPUs (AMD EPYC).", "Our DFT code, r²SCAN DFPT permittivity and Born charges with their ground state (20 atoms, 294 k-points, further k-points of its own for the field's response): 8.3 min on 16 vCPUs (AMD EPYC).", "pydefect, finite-size charge corrections, 12 runs: 2 to 3 s each on 4 vCPUs, summing to 29 s.", "Its runs, timed or not, include those on the perfect crystal, and the semilocal search for the defect's structures."]}}